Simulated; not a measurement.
{"formula": "K3BP2", "space_group": "C2/c", "property": "relaxed structure and formation energy", "method": {"name": "r²SCAN+rVV10", "program": "dft", "known_error": "On compounds with a large volume per atom in our tests, it missed measured formation enthalpies by 0.06 eV per atom and volumes by 1.7% on average. Its competing phases and elements may have used one too. Put on one zero, their energies agreed within 0.13 meV per atom in nine of ten, but about one magnetic run in fifty ended in another state."}, "notes": ["A learned potential took the relaxation's first steps, and DFT finished it. No distortion of lower symmetry was looked for, except any that an order of spins or orbitals brings, so the crystal may be unstable against one.", "The hull is built from a list of measured and predicted phases of these elements, in the same method. Most of those were relaxed by a learned potential and then loosely by DFT, which in a few left the potential's cell as it was.", "A label such as K1 counts that element's sites, in the structure's order.", "Our list of phases has no other structure of this formula, so none was compared.", "The gap in r²SCAN+rVV10 is typically 20 to 30% too narrow, by our tests."], "structure": {"cell": {"a": 9.245, "b": 8.787, "c": 8.996, "beta": 111.52}, "sites": [["K", "4e", 0, 0.152, 0.25], ["K", "8f", 0.2049, 0.4492, 0.9829], ["B", "4e", 0, 0.7826, 0.25], ["P", "8f", 0.1279, 0.2217, 0.6443]], "relaxed_in": "r²SCAN+rVV10", "before_relaxation": {"source": "a measured one from the Crystallography Open Database", "space_group": "C2/c", "cell": {"a": 9.362, "b": 8.894, "c": 9.013, "beta": 110.99}, "sites": [["K", "4e", 0, 0.1542, 0.25], ["K", "8f", 0.2057, 0.4502, 0.9817], ["B", "4e", 0, 0.7815, 0.25], ["P", "8f", 0.1272, 0.2228, 0.645]]}}, "values": {"formation_energy_eV_per_atom": -0.543, "energy_above_hull_meV_per_atom": 0, "cohesive_energy_eV_per_atom": 3.24, "band_gap_eV": 1.98, "gap_is_direct": false, "least_direct_gap_eV": 2.14, "density_g_per_cm3": 1.86, "volume_Å3_per_atom": 28.32, "magnetic_order": "none", "dimensions_of_bonding": 3, "is_polar": false, "nearest_neighbours_Å": {"B–P": 1.77, "K–B": 3.03}, "neighbours": {"K1": "1 B at 3.25 Å, 6 P (2 at 3.36, 2 at 3.40 and 2 at 3.73 Å) and 6 K (2 at 3.40, 2 at 4.10 and 2 at 4.16 Å)", "K2": "2 B at 3.03 and 3.25 Å, 5 P at 3.28 to 3.49 Å and 5 K at 3.40 to 4.16 Å [1 more P at 3.94 Å]", "B": "2 P at 1.77 Å (178° apart) and 5 K (2 at 3.03 and 3 at 3.25 Å)", "P": "1 B at 1.77 Å and 8 K at 3.28 to 3.73 Å"}, "lowest_mixture_of_other_formulas": [{"formula": "K5P4", "space_group": "C2/m", "share_of_atoms": 0.536, "formation_energy_eV_per_atom": -0.547, "structure_is_by_analogy": true}, {"formula": "K3P", "space_group": "P6_3/mmc", "share_of_atoms": 0.27, "formation_energy_eV_per_atom": -0.36, "structure_is_from": "the Materials Project"}, {"formula": "B6P", "space_group": "R-3m", "share_of_atoms": 0.194, "formation_energy_eV_per_atom": -0.326, "structure_is_from": "the Materials Project"}], "energy_above_that_mixture_meV_per_atom": -90}, "measured": ["Measured at an unlisted temperature: a = 9.362 Å, b = 8.894 Å, c = 9.013 Å and β = 110.99° (Zeitschrift für Kristallographie 191, 311, 1990; COD 8103458). The relaxed volume is 3.0% smaller. In the measured cell, the relaxed fractional coordinates put every atom within 0.02 Å of its measured place.", "Measured on K3BP2 (monoclinic): density 1.802 g/cm³ (single crystal, X-ray density).", "Measured: volume 29.20 Å³/atom (diffraction)."], "notes_on_the_results": {"notes": ["The formation energy is relative to bcc K, α-rhombohedral B and black P (measured enthalpies start from red P or else from white P, which lies higher).", "The relaxed crystal is itself among the listed phases, one from the Materials Project, and the Materials Project or the COD lists a sample in its space group.", "No moments survive from a start with parallel spins.", "The band gap is indirect, from the zone-boundary point k = (0, 1, 0) to a point near k = (0.58, 0, −0.45). The least direct gap lies at a point near k = (0.58, 0, −0.48). Here k is in the reciprocal axes of the conventional cell."]}, "run_times": {"relaxation_and_ground_state": ["r²SCAN+rVV10 single point (12 atoms, 32 k-points, spin-polarised): 13 s on 4 vCPUs (AMD EPYC).", "r²SCAN+rVV10 single point (12 atoms, 147 k-points): 7 s on 16 vCPUs (AMD EPYC).", "r²SCAN+rVV10 relaxation (12 atoms, 32 k-points, 5 steps): 5 s on 16 vCPUs (AMD EPYC).", "r²SCAN+rVV10 single point with band energies, 2 runs (12 atoms, 32 k-points): 4 s (bands at 30 k-points) and 6 s (bands at 74 k-points) on 16 vCPUs (Intel Xeon).", "r²SCAN+rVV10 single point with band energies (12 atoms, 32 k-points, bands at 15 k-points): 9 s on 4 vCPUs (AMD EPYC).", "Together these used 7.3 vCPU-minutes."]}}